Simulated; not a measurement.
{"material": "HfRh3B", "space_group": "Pm-3m (221)", "method": "Plane-wave PAW DFT in our DFT code, on a perfect, fully ordered crystal, which may really be disordered, or stable only at another pressure or temperature. The main method, r²SCAN, relaxed it at 0 K within its space group, and searched its primitive cell for a lower electronic or magnetic state. Its Fermi surface is in r²SCAN, PBEsol, LAK (the meta-GGA of Lebeda, Aschebrock and Kümmel), HSE06 and r²SCAN with spin–orbit coupling, all from that structure and any moments, with no further search. Spin–orbit coupling is left out unless it's named. The interpolated bands were cut into sheets at a row of energies, for a thermal mean at 295 K, and Chambers's formula was summed over the electrons' semiclassical orbits on them, without magnetic breakdown. Except in any section on phonons, the scattering isn't calculated. Every state is assumed to have either the same mean free path λ or the same relaxation time, whose size then cancels from the weak-field Hall coefficient.", "definitions": "The Hall tensor R is that of E = (R B) × J, and is negative for electrons. Its mean is a third of its trace. The Hall density is 1/|eR|, from that mean, and counts the carriers only for a single round pocket. ρλ is the resistivity times an equal path, and its mean is that of the mean conductivity. The Hall mobility is the size of the mean R over the mean resistivity, so in an anisotropic metal it mixes directions. It's left out where the anisotropy is extreme, or puts it above the mobility for every choice of axes. The ballistic conductance is per area of the named plane. x lies along a, y in the plane of a and b, and z at right angles to both.", "tests": "Our tests, as shares of a Hall tensor's largest component (or of 0.5e-10 m³/C, if that is more), for assumed scattering: in the main method, finer meshes and sheets moved about 4,000 metals' tensors at 0 K by a median 0.3%, about one in 100 by over 10%, and the worst by 56%. Our own sum over the triangles stands in for the orbits where the usual sheets failed, where ρλ differs over tenfold between directions, or where the tensors at 0 and 295 K lie very far apart. In PBEsol, VASP with BoltzTraP2 repeated 131 cells of up to 8 atoms within a median 2.5% for equal paths and 5% for equal times, though a tenth were over about 20% off, and the worst 73%. The finer settings moved the mean transverse magnetoresistance at 100 T nm by a median 0.3% of itself and up to 20%, where it's over 0.001%. HSE06's k-mesh is twice as coarse as the others', and neither it nor the phonons' meshes were tested.", "lab_check": "Our Hall coefficients missed their lab check, which was fixed beforehand for equal paths. In 15 nonmagnetic compounds at room temperature, two of them silicides and none an aluminide, the main method's differed from the measured ones by a median 59%, with one sign wrong, and 5 of 14 elements' signs were wrong too. For equal times the compounds' differed by 57%, with no sign wrong. With the phonons' own scattering they differed by 39%, with no sign wrong, in the 14 that gave a value. Most of the measurements are of films or were read off figures, and three doubtful ones were left out. Other studies of three of our worst misses, which we looked for only afterwards, differ from those used by up to tenfold and lie nearer to ours, so these figures may overstate our errors up to twofold.", "doubts": ["Some of these results are doubtful; see the notes after them."], "with_the_phonons'_scattering": {"method": "The linearised Boltzmann equation was solved at 295 K, at each functional's own 0 K lattice and without spin–orbit coupling, with harmonic phonons and their couplings from density-functional perturbation theory. It leaves out thermal expansion, anharmonicity, defects and all other scattering. The mean free path is ρλ over the resistivity, averaged over three axes.", "doubts": ["Some of these results are doubtful; see the notes after them."], "by_method": {"r²SCAN": {"Hall_coefficient_1e-10_m3_C": 18.4, "resistivity_uohm_cm": 75.5, "mean_free_path_nm": 85.4, "Hall_mobility_cm2_V_s": 24.0, "cell_lengths_A": [4.096, 4.096, 4.096]}}, "the_resistivity's_lab_check": "This method missed its lab check. At room temperature the main method differed from the measured phonon-limited resistivities of 10 compounds by a factor of 1.6 on average (7 too low). Studies of one compound can differ by 70%. It differed from 16 less certain values, most of which include defects' resistance, by a factor of 1.9 on average (15 too low).", "notes_on_the_results": {"doubts": ["In r²SCAN the program puts the Hall tensor's numerical error at over 5%."]}}, "Hall_coefficient_at_295_K_for_assumed_scattering_1e-10_m3_C": {"r²SCAN": {"equal_mean_free_paths": -160.0, "equal_relaxation_times": -311.0}, "PBEsol": {"equal_mean_free_paths": -134.0, "equal_relaxation_times": -44.9}, "LAK": {"equal_mean_free_paths": -289.0, "equal_relaxation_times": -1010.0}, "HSE06": {"equal_mean_free_paths": -279.0, "equal_relaxation_times": -347.0}}, "no_result": {"r²SCAN with spin–orbit coupling": "It has a gap, or at least no Fermi surface that could be resolved at 0 K."}, "its_mean_for_equal_paths": {"sign": "All 4 methods with a value have it negative, though they share that assumption.", "range_across_methods_1e-10_m3_C": 155.0, "as_percent_of_their_mean_size": 72.0}, "by_band_in_r²SCAN_for_equal_paths": {"about": "The bands near the Fermi level, upwards in energy, but for those with next to no part. Two that a screw axis sticks together on a face of the zone count as one.", "bands": [{"percent_of_the_conductivity": 0.0, "part_of_the_mean_Hall_coefficient_1e-10_m3_C": 0.371}, {"percent_of_the_conductivity": 46.8, "part_of_the_mean_Hall_coefficient_1e-10_m3_C": 548.0}, {"percent_of_the_conductivity": 27.4, "part_of_the_mean_Hall_coefficient_1e-10_m3_C": -359.0}, {"percent_of_the_conductivity": 25.8, "part_of_the_mean_Hall_coefficient_1e-10_m3_C": -349.0}]}, "magnetoresistance": {"about": "The rise of the resistivity in a field, in % and to no finer than 0.001, for equal paths. It depends only on the field times the path. A mean is over fields and currents along x, y and z. These values have no lab check.", "transverse_mean": {"r²SCAN": {"100 T nm": 4.6, "1000 T nm": 240.0}, "PBEsol": {"100 T nm": 3.6, "1000 T nm": 240.0}, "LAK": {"100 T nm": 5.7, "1000 T nm": 180.0}, "HSE06": {"100 T nm": 4.5, "1000 T nm": 340.0}}, "longitudinal_mean": {"r²SCAN": {"100 T nm": 0.12, "1000 T nm": 1.3}, "PBEsol": {"100 T nm": 0.14, "1000 T nm": 1.7}, "LAK": {"100 T nm": 0.11, "1000 T nm": 1.3}, "HSE06": {"100 T nm": 0.056, "1000 T nm": 0.24}}}, "Fermi_surface": {"r²SCAN": {"rho_lambda_1e-16_ohm_m2": 646.0, "mean_speed_1e5_m_s": 3.48, "ballistic_conductance_1e15_S_m2": {"(001)": 0.0116, "(110)": 0.0116, "(111)": 0.0115}}, "PBEsol": {"rho_lambda_1e-16_ohm_m2": 537.0, "mean_speed_1e5_m_s": 3.83, "ballistic_conductance_1e15_S_m2": {"(001)": 0.0141, "(110)": 0.0139, "(111)": 0.0138}}, "LAK": {"rho_lambda_1e-16_ohm_m2": 735.0, "mean_speed_1e5_m_s": 2.9, "ballistic_conductance_1e15_S_m2": {"(001)": 0.00994, "(110)": 0.0102, "(111)": 0.0102}}, "HSE06": {"rho_lambda_1e-16_ohm_m2": 753.0, "mean_speed_1e5_m_s": 4.31, "ballistic_conductance_1e15_S_m2": {"(001)": 0.0101, "(110)": 0.0099, "(111)": 0.00983}}}, "at_0_K": {"Hall_coefficient_1e-10_m3_C": {"r²SCAN": {"equal_mean_free_paths": -423.0, "equal_relaxation_times": -53.9}, "PBEsol": {"equal_mean_free_paths": -270.0, "equal_relaxation_times": 61.5}, "LAK": {"equal_mean_free_paths": -933.0, "equal_relaxation_times": -159.0}, "HSE06": {"equal_mean_free_paths": -400.0, "equal_relaxation_times": -330.0}, "r²SCAN with spin–orbit coupling": "It has a gap, or at least no Fermi surface that could be resolved at 0 K."}, "largest_change_of_a_component_with_finer_meshes_and_sheets_in_r²SCAN": {"equal_mean_free_paths": {"1e-10_m3_C": 0.75, "percent_of_the_largest_component": 0.2}, "equal_relaxation_times": {"1e-10_m3_C": 0.14, "percent_of_the_largest_component": 0.3}}}, "copper_calculated_likewise": {"Hall_coefficient_at_295_K_1e-10_m3_C": {"with_the_phonons'_scattering": {"r²SCAN": -0.399, "PBEsol": -0.389, "RPBE": -0.477}, "equal_mean_free_paths": {"r²SCAN": -0.357, "PBEsol": -0.358, "LAK": -0.35, "HSE06": -0.375}, "equal_relaxation_times": {"r²SCAN": -0.452, "PBEsol": -0.453, "LAK": -0.444, "HSE06": -0.472}}, "transverse_magnetoresistance_at_100_T_nm_percent": {"r²SCAN": 0.027, "PBEsol": 0.027, "LAK": 0.027, "HSE06": 0.028}}, "structure_in_r²SCAN": {"conventional_cell": {"lengths_A": [4.0963, 4.0963, 4.0963], "angles_deg": [90.0, 90.0, 90.0]}, "primitive_vectors_A": [[4.0963, 0.0, 0.0], [0.0, 4.0963, 0.0], [0.0, 0.0, 4.0963]], "fractional_sites": [["Hf", 0.0, 0.0, 0.0], ["Rh", 0.0, 0.5, 0.5], ["Rh", 0.5, 0.0, 0.5], ["Rh", 0.5, 0.5, 0.0], ["B", 0.5, 0.5, 0.5]]}, "notes_on_the_results": {"doubts": ["In r²SCAN, PBEsol, LAK and HSE06 its Fermi surface is small, so a slight shift of its bands or slight doping could change these values greatly.", "It has a gap, or nearly one, in r²SCAN with spin–orbit coupling, so it may be no metal.", "The mean Hall coefficient's sign depends on the scattering: r²SCAN's for equal paths is the opposite of that for the phonons' own scattering in r²SCAN, and so may be wrong.", "In r²SCAN its bands' parts of the mean Hall coefficient for equal paths nearly cancel, so unequal scattering could change even its sign."]}, "run_times": ["r²SCAN relaxation of the crystal, with a search for lower electronic states, in our DFT code (5 atoms): 27 s on 32 vCPUs (AMD EPYC).", "r²SCAN Fermi sheets at 295 K, with their orbits in a magnetic field, in our DFT code (5 atoms): 214 s on 16 vCPUs (AMD EPYC 9755).", "r²SCAN Fermi sheets at 0 K, with their orbits in a magnetic field, in our DFT code, 2 runs (5 atoms): 4 to 12 s each on 16 vCPUs (AMD EPYC 9R45, Intel Xeon).", "PBEsol Fermi sheets at 295 K, with their orbits in a magnetic field, in our DFT code (5 atoms): 31 s on 16 vCPUs (AMD EPYC).", "PBEsol Fermi sheets at 0 K, with their orbits in a magnetic field, in our DFT code (5 atoms): 26 s on 16 vCPUs (Intel Xeon).", "LAK Fermi sheets at 295 K, with their orbits in a magnetic field, in our DFT code (5 atoms): 240 s on 16 vCPUs (Intel Xeon).", "LAK Fermi sheets at 0 K, with their orbits in a magnetic field, in our DFT code (5 atoms): 6 s on 16 vCPUs (AMD EPYC 9R45).", "HSE06 Fermi sheets at 295 K, with their orbits in a magnetic field, in our DFT code (5 atoms): 23 s on 16 vCPUs (Intel Xeon).", "HSE06 Fermi sheets at 0 K, with their orbits in a magnetic field, in our DFT code (5 atoms): 20 s on 16 vCPUs (Intel Xeon).", "r²SCAN with spin–orbit coupling Fermi sheets at 295 K, with their orbits in a magnetic field, in our DFT code (5 atoms): 61 s on 16 vCPUs (Intel Xeon).", "r²SCAN with spin–orbit coupling Fermi sheets at 0 K, with their orbits in a magnetic field, in our DFT code (5 atoms): 29 s on 16 vCPUs (Intel Xeon).", "r²SCAN phonons and their Hall coefficient, in our DFT code (5 atoms): 2,673 s on 32 vCPUs (Intel Xeon)."]}